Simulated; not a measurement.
{"formula": "MnZrTiSe4", "space_group": "Cm", "property": "plasma frequency and Fermi velocity", "method": {"name": "r²SCAN", "program": "The DFT code and BoltzTraP2 26.3.1", "known_error": "In our tests on 28 metals, its plasma frequencies missed the measured ones by 13% in the median and were mostly too high, most of all in the magnets Fe and FeSn, at 1.7 and 2.6 times the measured."}, "notes": ["BoltzTraP2 interpolated the bands from 1102 irreducible k-points. The sums over the Fermi surface are at 300 K, without spin–orbit coupling. The plasma frequency is Drude's, unscreened. All electrons are taken to have one mean free path λ, which isn't calculated. Correlations that make electrons heavier are left out.", "These are the figures of the magnetic order that is given, and can change much with that order.", "The remaining notes are on the crystal's structure and ground state.", "A non-collinear magnetic order, of which none was calculated, may be lower.", "Without a U, r²SCAN can turn an insulating sulfide or selenide with moments into a metal, as r²SCAN did GaV₄S₈ in our tests, though most such metals had no gap in HSE06 either.", "r²SCAN can give a metal moments that are too large, or that the real one lacks, and can choose the wrong order."], "caution": "Some of these results are doubtful; see the notes after them.", "structure": {"cell": {"a": 14.024, "b": 3.741, "c": 6.51, "beta": 117.08}, "sites": [["Mn", "2a", 0, 0, 0], ["Zr", "2a", 0.257, 0, 0.2795], ["Ti", "2a", 0.7477, 0, 0.714], ["Se", "2a", 0.1196, 0, 0.4541], ["Se", "2a", 0.3675, 0, 0.0163], ["Se", "2a", 0.6325, 0, 0.9586], ["Se", "2a", 0.8879, 0, 0.5491]], "relaxed_in": "r²SCAN", "starting_structure": "a calculated one from the Open Quantum Materials Database"}, "values": {"plasma_frequency_eV": 1.05, "rms_fermi_velocity_1e5_m_per_s": 1.94, "resistivity_times_mean_free_path_1e-16_ohm_m2": 97.2, "lowest_plasma_frequency_eV": 0.75, "highest_plasma_frequency_eV": 1.17, "resistivity_times_mean_free_path_along_best_axis_1e-16_ohm_m2": 77.9, "resistivity_times_mean_free_path_along_worst_axis_1e-16_ohm_m2": 179, "spin_polarisation_of_current_percent": -82}, "ground_state": {"method": "r²SCAN", "program": "dft", "energy_above_hull_meV_per_atom": 7, "magnetic_order": "ferrimagnetic", "kind_of_order_is_decided_in_this_method": false}, "notes_on_the_results": {"notes": ["The plasma frequency is 0.75 eV at 16° from a and 1.17 across that direction, with a root mean square of 1.05.", "The resistivity times λ is 77.9 × 10⁻¹⁶ Ω m² at 7° from the normal to the ab plane, 80.3 along b and 179 at 7° from a, with a harmonic mean of 97.2.", "The mean plasma frequency is 0.31 eV for the majority spin and 1.01 eV for the minority spin, which add in squares. In these sums the two spins have 0.01 and 0.23 states per eV and atom, with root-mean-square velocities of 2.35 and 1.91 × 10⁵ m/s. With one relaxation time, the current's spin polarisation is 82%, in favour of the minority spin.", "In this method it has few carriers, whose number rests on a slight overlap of the bands, so these figures are only rough.", "The remaining notes are on the crystal's structure and ground state.", "The magnetic order is undecided, since the lowest states are too close to rank with confidence."]}, "run_times": {"this_property": ["r²SCAN single point with band energies, 6 runs (7 atoms, 768 k-points, spin-polarised): from 42 s (bands at 144 k-points) to 52 s (bands at 320 k-points) on 16 vCPUs, summing to 4.5 min.", "BoltzTraP2, band interpolation and Boltzmann transport, 3 runs (7 atoms): from 4 s (5 bands, 144 irreducible k-points) to 8 s (6 bands, 1,102 irreducible k-points) on 4 vCPUs (AMD EPYC), summing to 16 s.", "Together these used 74 vCPU-minutes."]}}